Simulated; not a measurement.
{"formula": "Ag2Ni2RhO6", "space_group": "C2/m", "property": "magnetocrystalline anisotropy and orbital moments", "method": {"name": "r²SCAN with spin–orbit coupling, by second variation with a local stand-in for r²SCAN's exchange–correlation kernel in the spins' response", "program": "dft", "known_error": "On 20 ferromagnetic metals in our tests, given their measured structures and orders, it had the measured easy direction for 15 and the anisotropy constant within a factor of two for 10, but another order can reverse its sign."}, "notes": ["The finest k-mesh has 2,304 points, with 85 empty bands and a smearing of 0.1 eV.", "An element's sites are numbered as they come in the structure.", "The remaining notes are on the crystal's structure and ground state.", "r²SCAN+U can choose the wrong magnetic order, or give one to a crystal that really has none."], "caution": "The crystal's structure or ground state is in some doubt; see the notes after the results.", "structure": {"cell": {"a": 5.167, "b": 8.783, "c": 6.252, "beta": 101.79}, "sites": [["Ag", "4g", 0, 0.1713, 0], ["Ni", "4h", 0, 0.3359, 0.5], ["Rh", "2c", 0, 0, 0.5], ["O", "4i", 0.3735, 0, 0.655], ["O", "8j", 0.1199, 0.1714, 0.3343]], "relaxed_in": "r²SCAN+U (U = 2.4 eV on Ni)", "starting_structure": "a calculated one from the Alexandria database"}, "values": {"anisotropy_constant_MJ_per_m3": null}, "ground_state": {"method": "r²SCAN+U", "program": "dft", "energy_above_hull_meV_per_atom": 65, "magnetic_order": "ferrimagnetic"}, "notes_on_the_results": {"notes": ["None of the figures below is given as a value, since it is an oxide or a halide that comes out as a metal, which is often false and then spoils the anisotropy.", "Spin–orbit coupling is added to the collinear state by second variation. In r²SCAN the spin moments within atomic spheres are Ag −0.05, Ni 0.86, Rh −0.33, O1 −0.11 μB. This calculation leaves out the U, so its moments and gap differ from the ground state's. The net spin moment gives μ₀M = 0.08 T. The magnetic atoms are taken to be those of Ni.", "The easiest direction comes out as [1 0 −0.52]. Spins along b cost 0.041 meV per magnetic atom more, and along [0.89 0 1], the hardest, 0.104. The barrier between the first two is K = 0.094 MJ/m³, to within about 0.014 from the k-points and their smearing.", "Orbital moments within atomic spheres, in second variation, with the spins along [1 0 −0.52] and then along b, and positive where parallel to the atom's spin: Ag 0.007 and 0.010; Ni 0.042 and 0.047; Rh 0.031 and 0.036; O1 0.003 and 0.003 μB.", "The remaining notes are on the crystal's structure and ground state.", "The crystal comes out as a metal with its U, which suits insulators: a U favours moments, and an order of charges or orbitals that would open a gap can be missed.", "The ground state leaves out spin–orbit coupling, which is strong on Rh, and can change or remove the moments, and with them the order and any gap."]}, "run_times": {"this_property": ["r²SCAN single point with force-theorem magnetic anisotropy, 4 runs (11 atoms, 288 k-points, spin-polarised): from 46 s to 2.3 min (2,304-point k-mesh for the non-self-consistent bands) on 16 vCPUs (AMD EPYC), summing to 6.2 min.", "pymatgen, Ewald sums of magnetic dipoles: 1 s on 4 vCPUs (AMD EPYC).", "Together these used 98 vCPU-minutes."]}}